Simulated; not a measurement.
{"formula": "GeS", "space_group": "Amm2", "property": "optical response and colour of a metal", "method": {"name": "r²SCAN+rVV10", "program": "dft", "known_error": "In our tests on 21 metals, its reflectance near 633 nm missed the measured one by 4 percentage points in the median, but by 19 to 28 in copper, TiN and AuAl₂, and in an earlier test by 38 in VN."}, "notes": ["The spectrum is that of independent particles, without local fields or spin–orbit coupling. The free electrons' damping isn't calculated, but taken as 0.1 eV. The transitions between bands are smeared by 0.1 eV, and their lifetimes, which would smooth peaks and dips, are left out.", "A reflectance is a flat surface's at normal incidence, and the colour is that of its mirror reflection in daylight. They and ε are means over polarisations. The film is free-standing and has that mean ε, and the sunlight is AM1.5G. The sphere is far smaller than the wavelength, and a value for a range is a mean over photon energy.", "Local fields would change ε most for light polarised perpendicular to its chains.", "The lowest plasmon is taken as the first energy at which ε₁ rises through zero with an ε₂ under 2, or under 5 if that zero is sharp."], "structure": {"cell": {"a": 3.581, "b": 8.841, "c": 8.095}, "sites": [["Ge", "2a", 0, 0, 0], ["Ge", "4e", 0.5, 0.2109, 0.2693], ["S", "2b", 0.5, 0, 0.7946], ["S", "4d", 0, 0.2028, 0.4614]], "relaxed_in": "r²SCAN+rVV10", "starting_structure": "a calculated one from the Alexandria database"}, "values": {"unscreened_plasma_energy_of_free_electrons_eV": 1.38, "least_unscreened_plasma_energy_over_polarisations_eV": 1.27, "polarisation_of_plasmon_and_onset": "along b", "lowest_plasmon_eV": null, "interband_onset_eV": 1.49, "reflectance_percent": {"450 nm": 45, "550 nm": 42, "633 nm": 42, "650 nm": 41}, "permittivity_at_633_nm": {"ε1": 20, "ε2": 7.0}, "interband_ε2": {"0.5 eV": 1.4, "0.75 eV": 1.3, "1 eV": 1.4, "1.25 eV": 1.5, "1.5 eV": 2.0, "2 eV": 7.9, "3 eV": 17, "5 eV": 11}, "colour_CIELAB": {"L*": 71, "a*": 1, "b*": -3, "C*": 3}, "sunlight_absorbed_by_an_opaque_piece_percent": 62, "daylight_through_a_10_nm_film_percent": 31, "width_of_hyperbolic_range_eV": 0.0, "absorption_of_a_small_sphere_in_water_um2_per_um3": {"400 to 700 nm": 6.0, "700 to 1350 nm": 0.89}, "mean_interband_ε2_from_800_to_2500_nm": 1.5}, "ground_state": {"method": "r²SCAN+rVV10", "program": "dft", "energy_above_hull_meV_per_atom": 115, "magnetic_order": "none"}, "notes_on_the_results": {"notes": ["The free electrons' plasma energy is 1.38 eV (1.3 along a, 1.5 along b and 1.3 along c). The plasmon is given for light polarised along b, where the crystal conducts best. That polarisation's ε₁ first rises through zero at 0.40 eV, but with an ε₂ of 3.4 that is too damped to count as a plasmon. With such a loss a zero counts only if its width is under a fifth of its energy, and this one's width is 0.10 eV, which depends on the assumed damping. That polarisation has no plasmon up to 19 eV.", "Up to 8 eV, the mean ε₂ of the transitions between bands has a local peak of 18 at 3.1 eV. For light polarised along b, the ε₂ of the transitions between bands first reaches 1 at 1.49 eV.", "At 633 nm, depending on the polarisation, it reflects 41% along a, 44% along b and 39% along c, a contrast of 5 points.", "The absorption of a small sphere of it in water has no strong, clear peak between 0.5 and 5 eV, but rises to 47 μm² per μm³ by 5 eV. The sphere's plasmon needs ε₁ near −3.5 and a small ε₂.", "From 5.10 eV to 5.61 eV, ε₁ is negative for one polarisation and positive for another, and that is the widest of several such stretches. But to count as hyperbolic it has to be larger in size than ε₂ in both, and no such range is 0.05 eV wide. Within that stretch it comes nearest at 5.40 eV, where ε is 2.2 + 10i along a, −3.6 + 9.1i along b and −0.60 + 8.8i along c.", "The remaining notes are on the crystal's structure and ground state.", "Another structure of this formula, a measured one (COD 2107064) in space group Pnma, whose strongest bonds, judged by their lengths, form layers, lies 95 meV per atom below the crystal."]}, "run_times": {"this_property": ["r²SCAN+rVV10 single point with independent-particle optics (6 atoms, 480 k-points, 240-point k-mesh for the optics, 68 bands, k·p interpolation between the k-points): 37 s on 4 vCPUs (AMD EPYC)."]}}